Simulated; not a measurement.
{"formula": "C6H4CdN4S2", "space_group": "P2_1/m", "property": "Seebeck coefficient against doping and temperature", "of": {"carriers": "holes"}, "method": {"name": "Boltzmann equation at a constant relaxation time, on HSE06's bands with spin–orbit coupling, as our own script fitted them to its levels and r²SCAN's", "program": "The DFT code and BoltzTraP2 26.3.1", "known_error": "In our only tests with gaps over 1 eV in r²SCAN, on three oxides and TiCoSb, whose gaps reach 2.2 eV, it fell short of all 14 measured coefficients, typically by a third. Our checks add no k-points between the lines that a note describes, so a value can occasionally be off by several times what they show, above all where many bands cross near an edge, as in a supercell."}, "notes": ["Each mass is that of one parabolic band with as many holes and the same conductivity or Seebeck coefficient.", "The values without an axis are for grains of all orientations side by side. In so low a symmetry the axes are the conductivity's principal ones, which are found anew at each doping and temperature.", "While one sign of carrier conducts, the coefficient depends on how the relaxation time changes with energy, and not on its length. The second set of values has scattering in proportion to the density of states, which in doped crystals missed measurements by more, nearly always falling short, and sometimes had the wrong sign.", "The highest power factor is sought among the dopings of 10¹⁷ to 10²¹ per cm³ that give the coefficient the carriers' own sign, and leave the Fermi level within 0.5 eV of the gap.", "Doping only moves the Fermi level in the static crystal's bands, which is crude at 10²¹ per cm³. Phonon drag and polarons are left out, and whether the crystal can be so doped or so heated isn't calculated.", "The remaining notes are on the crystal's structure and ground state.", "The gap in r²SCAN+rVV10 is typically 20 to 30% too narrow, by our tests."], "structure": {"cell": {"a": 5.562, "b": 12.391, "c": 6.89, "beta": 104.61}, "sites": [["Cd", "2a", 0, 0, 0], ["C", "2e", 0.1017, 0.25, 0.1157], ["C", "2e", 0.5405, 0.25, 0.3883], ["C", "4f", 0.4214, 0.1548, 0.315], ["C", "4f", 0.4382, 0.0963, 0.8096], ["N", "4f", 0.2019, 0.1548, 0.1788], ["N", "4f", 0.3515, 0.6007, 0.1022], ["H", "2e", 0.718, 0.25, 0.4985], ["H", "2e", 0.9246, 0.25, 0.0045], ["H", "4f", 0.5026, 0.0769, 0.3641], ["S", "4f", 0.1488, 0.0874, 0.6842]], "relaxed_in": "r²SCAN+rVV10", "starting_structure": "a measured one from the Crystallography Open Database"}, "values": {"net_doping_per_cm3": [1e+18, 1e+19, 1e+20, 1e+21], "seebeck_coefficient_microvolt_per_K": {"300 K": [655, 457, 266, 104], "600 K": [737, 538, 341, 148], "900 K": [768, 570, 372, 173]}, "seebeck_coefficient_with_scattering_by_density_of_states_microvolt_per_K": {"300 K": [582, 384, 192, 56], "600 K": [683, 485, 289, 114], "900 K": [735, 537, 339, 151]}, "seebeck_coefficient_by_axis_microvolt_per_K": {"best conducting": {"300 K": [642, 444, 252, 91], "600 K": [720, 522, 325, 131], "900 K": [752, 553, 355, 156]}, "second": {"300 K": [683, 486, 294, null], "600 K": [null, null, null, null], "900 K": [null, null, null, null]}, "third": {"300 K": [667, 469, 274, 105], "600 K": [745, 546, 349, 157], "900 K": [783, 584, 386, 190]}}, "conductivity_over_relaxation_time_1e18_per_ohm_m_s": {"300 K": [0.013, 0.13, 1.3, 10], "600 K": [0.0095, 0.095, 0.93, 8.1], "900 K": [0.0074, 0.074, 0.73, 6.5]}, "conductivity_over_relaxation_time_by_axis_1e18_per_ohm_m_s": {"best conducting": {"300 K": [0.025, 0.25, 2.4, 18], "600 K": [0.016, 0.16, 1.6, 13], "900 K": [0.012, 0.12, 1.2, 9.8]}, "second": {"300 K": [0.01, 0.1, 1.0, null], "600 K": [null, null, null, null], "900 K": [null, null, null, null]}, "third": {"300 K": [0.0031, 0.031, 0.31, 2.7], "600 K": [0.0025, 0.024, 0.24, 2.1], "900 K": [0.002, 0.02, 0.2, 1.8]}}, "fermi_level_below_the_valence_band_top_eV": {"300 K": [-0.13, -0.07, -0.01, 0.08], "600 K": [-0.33, -0.21, -0.09, 0.05], "900 K": [-0.55, -0.37, -0.19, 0.01]}, "conductivity_mass_in_electron_masses": {"300 K": [2.2, 2.2, 2.3, 2.7], "600 K": [3.0, 3.0, 3.0, 3.5], "900 K": [3.8, 3.8, 3.9, 4.4]}, "seebeck_mass_in_electron_masses": {"300 K": [3.5, 3.5, 3.6, 3.8], "600 K": [3.3, 3.3, 3.3, 3.0], "900 K": [2.8, 2.8, 2.8, 2.5]}, "highest_power_factor_over_relaxation_time_1e10_W_per_m_K2_s": {"300 K": 13, "600 K": 19, "900 K": 20}, "doping_at_that_power_factor_per_cm3": {"300 K": 5e+20, "600 K": 6e+20, "900 K": 8e+20}, "seebeck_coefficient_at_that_power_factor_microvolt_per_K": {"300 K": 147, "600 K": 186, "900 K": 193}, "gap_of_these_bands_eV": 3.61}, "ground_state": {"method": "r²SCAN+rVV10", "program": "dft", "energy_above_hull_meV_per_atom": 255, "magnetic_order": "none"}, "notes_on_the_results": {"notes": ["The bands are r²SCAN's, corrected by a fit to HSE06's own levels at 37 k-points. Near the edges the fit misses a point that is left out of it by about 2 meV, on average.", "The bands have a gap of 3.61 eV, against a gap of 2.77 eV in r²SCAN with spin–orbit coupling.", "The sums count the calculated bands' states within 1.2 eV of the band edges, with BoltzTraP2's limit on the Fermi function's argument (fd._FD_XMAX) set to 60. For the second set, our script finds the mean squared velocity at each energy in bins of 0.005 meV, on up to eight randomly shifted k-meshes.", "BoltzTraP2 interpolated the bands from 720 k-points that symmetry leaves distinct, and misses further points near the edges by about 1 meV. The crystal's lattice planes lie up to 12.4 Å apart, so each k-point near a band edge was put on a line of 16 across the zone, at right angles to those planes. As a check, the sums were repeated with lines of half as many, and with a Fourier series that is smoother from one line to the next, each time with other random shifts. That changes the given tables of Seebeck coefficients and conductivities by 5% or less, with a coefficient's size taken as at least 86 μV/K and at most 500. Any that it changes by over 5%, or doesn't give, is null, as is an axis's coefficient wherever its conductivity is. So is any mass or power factor that rests on one, or itself changes by over 10%, or whose best doping isn't settled.", "The remaining notes are on the crystal's structure and ground state.", "Its volume ends 5% smaller than in the measured structure from which it began. The calculation leaves out thermal and zero-point expansion."]}, "run_times": {"this_property": ["r²SCAN single point (34 atoms, 24 k-points): 18 s on 4 vCPUs (AMD EPYC).", "r²SCAN single point (34 atoms, 80 k-points): 14 s on 16 vCPUs (AMD EPYC).", "r²SCAN single point with band energies, 3 runs (34 atoms, 24 k-points): from 11 s (bands at 32 k-points) to 12 s (bands at 80 k-points) on 16 vCPUs (AMD EPYC), summing to 34 s.", "r²SCAN+SOC single point with band energies, 5 runs (34 atoms, 24 k-points): from 38 s (bands at 32 k-points) to 2.6 min (bands at 80 k-points) on 16 vCPUs, summing to 5.5 min.", "Gaussian-process model of a hybrid's correction to the bands, 3 runs: 2 s each on 4 vCPUs (AMD EPYC), summing to 6 s.", "HSE06+SOC single point with band energies, 3 runs (34 atoms, 12 k-points, light settings): from 2.1 min (bands at 9 k-points) to 3.0 min (bands at 12 k-points) on 32 vCPUs (Intel Xeon), summing to 7.2 min.", "r²SCAN+SOC single point with band energies, 6 runs (34 atoms, 24 k-points): from 75 s (bands at 92 k-points) to 4.7 min (bands at 93 k-points) on 16 vCPUs (Intel Xeon), summing to 12 min.", "BoltzTraP2, band interpolation and Boltzmann transport, 3 runs (34 atoms, 12 bands): from 11 s (400 irreducible k-points) to 20 s (720 irreducible k-points) on 4 vCPUs (Intel Xeon), summing to 48 s.", "Together these used 8.9 vCPU-hours."]}}